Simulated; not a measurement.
{"series": "elimination from an adsorbed fragment, as the site changes (reaction: Ga(CH₃)₂* + H* → GaCH₃* + CH₄(g); crystal: Si; face: (001)-2×1; cover of the other sites: H)", "what_changes": "the site", "about": "These values are gathered from the members' own records, and the series may have further members that aren't given here. A pair of members is compared in the methods that have both. The methods disagree on it if two put it in opposite orders, each by more than any stated margin, and it's otherwise too close to tell if one is within that margin. Signs are counted likewise. A percentage is null where the mean size is within the margin. Agreement between methods doesn't show that they're right.", "quantities": [{"quantity": "the barrier from the lowest earlier minimum on the surface to the saddle, in eV", "methods_and_checks": ["Plane-wave PAW DFT on slabs in VASP 6.6.1, with no zero-point terms. A learned potential proposed the structures, r²SCAN+rVV10 converged them, and any other method is a single point on those. This sort of step hasn't been checked against measurements. Where 17 of our saddles' energies from the gas were set against experiments, mostly for small molecules on silicon and metals, r²SCAN+rVV10 was off by 0.38 eV on average (70% of their mean size), and too low in 16. On the same structures the error was 0.30 eV (55%) in rev-vdW-DF2, 0.28 eV (51%) in RPBE. These checks, and any counts of repeated searches, are from calculations in our DFT code, another code. On our DFT code's structures for 81 cases, VASP's barriers and energies differed from that code's by a mean 0.016 eV in r²SCAN+rVV10 (1.4% of their mean size), by 0.009 eV or less in HSE06-D3(BJ) and RPBE (under 1%), and by 0.031 eV in rev-vdW-DF2 (3%). In the 38 quickest of 64 cases that were repeated whole, r²SCAN+rVV10's values differed by a median 0.013 eV (1%). But three of those searches ended with another path or site, and had values up to fourfold, or 1.5 eV, apart. RPBE has no dispersion term, so can put a state that dispersion binds, as it does a large adsorbed molecule, far too high. The methods' agreement is therefore also counted without it. A value “on a cluster” is a hybrid's on the slab, corrected to the named method on a cluster that is cut from it, and so isn't independent of that hybrid's."], "members": [{"member": "at neighbouring atoms of two dimers in one row (Si–Ga(CH₃)₂ and Si–H)", "r²SCAN+rVV10": 1.82, "HSE06-D3(BJ)": 1.91, "rev-vdW-DF2": 1.75, "RPBE": 1.96, "ωB97M-V on a cluster": 2.21}, {"member": "at the two atoms of one dimer (Si–Ga(CH₃)₂ and Si–H)", "r²SCAN+rVV10": 1.89, "CCSD(T) on a cluster": 2.25, "HSE06-D3(BJ)": 2.01, "rev-vdW-DF2": 1.84, "RPBE": 1.99, "ωB97M-V on a cluster": 2.31}], "agreement": {"margin": 0.03, "all methods but RPBE and ωB97M-V on a cluster and CCSD(T) on a cluster": {"on_each_member's_sign": {"agree": 2, "disagree": 0}, "on_each_pair's_order": {"agree": 1, "disagree": 0}}, "all methods": {"on_each_member's_sign": {"agree": 2, "disagree": 0}, "on_each_pair's_order": {"agree": 0, "disagree": 0, "too_close_to_tell": 1}}, "HSE06-D3(BJ) against r²SCAN+rVV10": {"on_each_member's_sign": {"agree": 2, "disagree": 0}, "on_each_pair's_order": {"agree": 1, "disagree": 0}, "mean_difference": 0.105, "mean_absolute_difference_as_percent_of_the_mean_size": 5.7, "mean_absolute_difference_in_changes_between_members_as_percent_of_their_mean_size": 42.9}, "rev-vdW-DF2 against r²SCAN+rVV10": {"on_each_member's_sign": {"agree": 2, "disagree": 0}, "on_each_pair's_order": {"agree": 1, "disagree": 0}, "mean_difference": -0.06, "mean_absolute_difference_as_percent_of_the_mean_size": 3.2, "mean_absolute_difference_in_changes_between_members_as_percent_of_their_mean_size": 28.6}, "RPBE against r²SCAN+rVV10": {"on_each_member's_sign": {"agree": 2, "disagree": 0}, "on_each_pair's_order": {"agree": 0, "disagree": 0, "too_close_to_tell": 1}, "mean_difference": 0.12, "mean_absolute_difference_as_percent_of_the_mean_size": 6.5, "mean_absolute_difference_in_changes_between_members_as_percent_of_their_mean_size": 57.1}, "ωB97M-V on a cluster against r²SCAN+rVV10": {"on_each_member's_sign": {"agree": 2, "disagree": 0}, "on_each_pair's_order": {"agree": 1, "disagree": 0}, "mean_difference": 0.405, "mean_absolute_difference_as_percent_of_the_mean_size": 21.8, "mean_absolute_difference_in_changes_between_members_as_percent_of_their_mean_size": 42.9}}}, {"quantity": "the largest rise on the whole way from the reactants to the products, any desorption included, in eV", "methods_and_checks": ["Plane-wave PAW DFT on slabs in VASP 6.6.1, with no zero-point terms. A learned potential proposed the structures, r²SCAN+rVV10 converged them, and any other method is a single point on those. This sort of step hasn't been checked against measurements. Where 17 of our saddles' energies from the gas were set against experiments, mostly for small molecules on silicon and metals, r²SCAN+rVV10 was off by 0.38 eV on average (70% of their mean size), and too low in 16. On the same structures the error was 0.30 eV (55%) in rev-vdW-DF2, 0.28 eV (51%) in RPBE. These checks, and any counts of repeated searches, are from calculations in our DFT code, another code. On our DFT code's structures for 81 cases, VASP's barriers and energies differed from that code's by a mean 0.016 eV in r²SCAN+rVV10 (1.4% of their mean size), by 0.009 eV or less in HSE06-D3(BJ) and RPBE (under 1%), and by 0.031 eV in rev-vdW-DF2 (3%). In the 38 quickest of 64 cases that were repeated whole, r²SCAN+rVV10's values differed by a median 0.013 eV (1%). But three of those searches ended with another path or site, and had values up to fourfold, or 1.5 eV, apart. RPBE has no dispersion term, so can put a state that dispersion binds, as it does a large adsorbed molecule, far too high. The methods' agreement is therefore also counted without it. A value “on a cluster” is a hybrid's on the slab, corrected to the named method on a cluster that is cut from it, and so isn't independent of that hybrid's."], "members": [{"member": "at neighbouring atoms of two dimers in one row (Si–Ga(CH₃)₂ and Si–H)", "r²SCAN+rVV10": 1.82, "HSE06-D3(BJ)": 1.91, "rev-vdW-DF2": 1.75, "RPBE": 1.96, "ωB97M-V on a cluster": 2.21}, {"member": "at the two atoms of one dimer (Si–Ga(CH₃)₂ and Si–H)", "r²SCAN+rVV10": 1.89, "CCSD(T) on a cluster": 2.25, "HSE06-D3(BJ)": 2.01, "rev-vdW-DF2": 1.84, "RPBE": 1.99, "ωB97M-V on a cluster": 2.31}], "agreement": {"margin": 0.03, "all methods but RPBE and ωB97M-V on a cluster and CCSD(T) on a cluster": {"on_each_member's_sign": {"agree": 2, "disagree": 0}, "on_each_pair's_order": {"agree": 1, "disagree": 0}}, "all methods": {"on_each_member's_sign": {"agree": 2, "disagree": 0}, "on_each_pair's_order": {"agree": 0, "disagree": 0, "too_close_to_tell": 1}}, "HSE06-D3(BJ) against r²SCAN+rVV10": {"on_each_member's_sign": {"agree": 2, "disagree": 0}, "on_each_pair's_order": {"agree": 1, "disagree": 0}, "mean_difference": 0.105, "mean_absolute_difference_as_percent_of_the_mean_size": 5.7, "mean_absolute_difference_in_changes_between_members_as_percent_of_their_mean_size": 42.9}, "rev-vdW-DF2 against r²SCAN+rVV10": {"on_each_member's_sign": {"agree": 2, "disagree": 0}, "on_each_pair's_order": {"agree": 1, "disagree": 0}, "mean_difference": -0.06, "mean_absolute_difference_as_percent_of_the_mean_size": 3.2, "mean_absolute_difference_in_changes_between_members_as_percent_of_their_mean_size": 28.6}, "RPBE against r²SCAN+rVV10": {"on_each_member's_sign": {"agree": 2, "disagree": 0}, "on_each_pair's_order": {"agree": 0, "disagree": 0, "too_close_to_tell": 1}, "mean_difference": 0.12, "mean_absolute_difference_as_percent_of_the_mean_size": 6.5, "mean_absolute_difference_in_changes_between_members_as_percent_of_their_mean_size": 57.1}, "ωB97M-V on a cluster against r²SCAN+rVV10": {"on_each_member's_sign": {"agree": 2, "disagree": 0}, "on_each_pair's_order": {"agree": 1, "disagree": 0}, "mean_difference": 0.405, "mean_absolute_difference_as_percent_of_the_mean_size": 21.8, "mean_absolute_difference_in_changes_between_members_as_percent_of_their_mean_size": 42.9}}}, {"quantity": "the reaction energy, in eV", "methods_and_checks": ["Plane-wave PAW DFT on slabs in VASP 6.6.1, with no zero-point terms. A learned potential proposed the structures, r²SCAN+rVV10 converged them, and any other method is a single point on those. This sort of step hasn't been checked against measurements. Where 17 of our saddles' energies from the gas were set against experiments, mostly for small molecules on silicon and metals, r²SCAN+rVV10 was off by 0.38 eV on average (70% of their mean size), and too low in 16. On the same structures the error was 0.30 eV (55%) in rev-vdW-DF2, 0.28 eV (51%) in RPBE. These checks, and any counts of repeated searches, are from calculations in our DFT code, another code. On our DFT code's structures for 81 cases, VASP's barriers and energies differed from that code's by a mean 0.016 eV in r²SCAN+rVV10 (1.4% of their mean size), by 0.009 eV or less in HSE06-D3(BJ) and RPBE (under 1%), and by 0.031 eV in rev-vdW-DF2 (3%). In the 38 quickest of 64 cases that were repeated whole, r²SCAN+rVV10's values differed by a median 0.013 eV (1%). But three of those searches ended with another path or site, and had values up to fourfold, or 1.5 eV, apart. RPBE has no dispersion term, so can put a state that dispersion binds, as it does a large adsorbed molecule, far too high. The methods' agreement is therefore also counted without it. A value “on a cluster” is a hybrid's on the slab, corrected to the named method on a cluster that is cut from it, and so isn't independent of that hybrid's."], "members": [{"member": "at neighbouring atoms of two dimers in one row (Si–Ga(CH₃)₂ and Si–H)", "r²SCAN+rVV10": 0.39, "HSE06-D3(BJ)": 0.44, "rev-vdW-DF2": 0.3, "RPBE": 0.1, "ωB97M-V on a cluster": 0.59}, {"member": "at the two atoms of one dimer (Si–Ga(CH₃)₂ and Si–H)", "r²SCAN+rVV10": 0.9, "CCSD(T) on a cluster": 1.06, "HSE06-D3(BJ)": 0.98, "rev-vdW-DF2": 0.82, "RPBE": 0.48, "ωB97M-V on a cluster": 1.11}], "agreement": {"margin": 0.03, "all methods but RPBE and ωB97M-V on a cluster and CCSD(T) on a cluster": {"on_each_member's_sign": {"agree": 2, "disagree": 0}, "on_each_pair's_order": {"agree": 1, "disagree": 0}}, "all methods": {"on_each_member's_sign": {"agree": 2, "disagree": 0}, "on_each_pair's_order": {"agree": 1, "disagree": 0}}, "HSE06-D3(BJ) against r²SCAN+rVV10": {"on_each_member's_sign": {"agree": 2, "disagree": 0}, "on_each_pair's_order": {"agree": 1, "disagree": 0}, "mean_difference": 0.065, "mean_absolute_difference_as_percent_of_the_mean_size": 10.1, "mean_absolute_difference_in_changes_between_members_as_percent_of_their_mean_size": 5.9}, "rev-vdW-DF2 against r²SCAN+rVV10": {"on_each_member's_sign": {"agree": 2, "disagree": 0}, "on_each_pair's_order": {"agree": 1, "disagree": 0}, "mean_difference": -0.085, "mean_absolute_difference_as_percent_of_the_mean_size": 13.2, "mean_absolute_difference_in_changes_between_members_as_percent_of_their_mean_size": 2.0}, "RPBE against r²SCAN+rVV10": {"on_each_member's_sign": {"agree": 2, "disagree": 0}, "on_each_pair's_order": {"agree": 1, "disagree": 0}, "mean_difference": -0.355, "mean_absolute_difference_as_percent_of_the_mean_size": 55.0, "mean_absolute_difference_in_changes_between_members_as_percent_of_their_mean_size": 25.5}, "ωB97M-V on a cluster against r²SCAN+rVV10": {"on_each_member's_sign": {"agree": 2, "disagree": 0}, "on_each_pair's_order": {"agree": 1, "disagree": 0}, "mean_difference": 0.205, "mean_absolute_difference_as_percent_of_the_mean_size": 31.8, "mean_absolute_difference_in_changes_between_members_as_percent_of_their_mean_size": 2.0}}}]}